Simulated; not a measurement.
{"formula": "RbPbBr2Cl", "space_group": "I4/mcm", "property": "refractive index and optical absorption", "method": {"name": "r²SCAN+rVV10 by independent particles, moved to HSE06's gap, without excitons, local fields, phonons or spin–orbit coupling", "program": "dft", "known_error": "In our tests on 54 crystals with direct gaps over 1.2 eV, it missed the refractive index measured below the gap by 3% on average, while Abbe numbers were about a quarter too high, and absorption near the edge was often only half the measured."}, "notes": ["If p, d or f levels of Pb form a band edge, spin–orbit coupling mixes them, which can shrink the spread between polarisations.", "The onsets share the error of HSE06's gap. In our tests on 56 compounds of Tl, Pb or Bi, HSE06 without spin–orbit coupling missed the measured gap by 0.5 eV on average, and was usually too wide.", "If this is a halide perovskite, its gap with the coupling is far too narrow: in our tests by 0.5 eV with germanium, and in static cubic cells by 1.1 to 2.1 with tin and 1.5 with lead.", "The remaining notes are on the crystal's structure and ground state.", "Without spin–orbit coupling, the gap in r²SCAN+rVV10 of a halide of Tl or Pb is typically about 10% too narrow.", "With spin–orbit coupling a gap in r²SCAN+rVV10 is usually too narrow, so it needn't be nearer the real one than the gap without."], "caution": "Some of these results are doubtful; see the notes after them.", "values": {"refractive_index_at_long_wavelengths": 1.97, "electronic_permittivity": 3.88, "refractive_index_at_589_nm": 2.08, "refractive_index_at_589_nm_by_polarisation": {"across c": 2.11, "along c": 2.04}, "birefringence_at_long_wavelengths": 0.052, "birefringence_at_589_nm": 0.066, "abbe_number": 9.9, "onset_of_direct_absorption_at_1_per_μm_eV": 2.91, "onset_above_band_gap_eV": 0.09, "onset_of_direct_absorption_at_10_per_μm_eV": 3.55, "direct_absorption_at_589_nm_per_μm": 0, "efficiency_of_an_ideal_solar_cell_0.5_μm_thick_by_direct_absorption_percent": 5.7}, "structure": {"cell": {"a": 8.075, "c": 11.376}, "sites": [["Rb", "4b", 0, 0.5, 0.25], ["Pb", "4c", 0, 0, 0], ["Br", "8h", 0.1758, 0.6758, 0], ["Cl", "4a", 0, 0, 0.25]], "relaxed_in": "r²SCAN+rVV10", "starting_structure": "a calculated one, made by putting other elements into a structure from the Materials Project or the Crystallography Open Database and relaxing it with the learned potential PET-OMat"}, "ground_state": {"method": "r²SCAN+rVV10", "program": "dft", "energy_above_hull_meV_per_atom": 54, "magnetic_order": "none"}, "notes_on_the_results": {"notes": ["Every transition is moved up by 0.31 eV, which makes the least direct gap 2.82 eV, as in HSE06. That is also its band gap.", "The transition across r²SCAN+rVV10's least direct gap, at Γ, is allowed: its Kane energy 2|p|²/m is 2.76 eV, as a mean over polarisations (0.00 across c and 8.3 along c). Another strong transition lies only 0.09 eV higher, and isn't counted.", "Some polarisation reaches 1 per μm at 2.85 eV, and at 2.93 eV all of them do, a spread of 0.09 eV. By axis, it is first reached at 2.93 eV across c and 2.85 eV along c.", "Up to 10 eV, the mean ε₂, smoothed by 0.1 eV, has peaks of 4.8 at 5.5 eV and 3.1 at 8.6 eV.", "Sunlight (AM1.5G) offers 2.9 mA/cm² above the band gap of 2.82 eV, of which a film 500 nm thick on a mirror, with no reflection at its front, absorbs 2.5. With only the radiative loss of a perfect absorber with that gap, a film's efficiency would be 5.7%.", "Spin–orbit coupling, which is left out, narrows the least direct gap by 1.15 eV, and may move the onsets by as much. The absorption at 589 nm could then be much stronger. The Abbe number would be lower, with the edge so near to blue light. A solar cell's efficiency could be far from this one."]}, "run_times": {"this_property": ["HSE06 single point with band energies (10 atoms, 3×3×3 k-mesh, bands at 3 k-points): 11 s on 16 vCPUs (Intel Xeon).", "r²SCAN+rVV10 single point with independent-particle optics (10 atoms, 75 k-points, 107 bands, k·p interpolation between the k-points): 54 s on 4 vCPUs (Intel Xeon).", "r²SCAN+rVV10 single point with independent-particle optics (10 atoms, 75 k-points, 1 k-point for the optics, 26 empty bands): 30 s on 4 vCPUs (Intel Xeon).", "Together these used 8.5 vCPU-minutes."]}}